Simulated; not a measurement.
{"formula": "Bi3TiO7", "space_group": "C222_1", "property": "dielectric response", "method": {"name": "PBEsol perturbation theory, at 0 K", "program": "dft", "known_error": "In our tests of PBEsol on magnetic insulators, nearly all with a U, the electronic permittivity was typically 17% above the measured one (17 crystals, whose mean errors ran from 5 to 40%), and the static one typically 15% off, mostly too high, and at worst by about 43% (19, many measured at room temperature)."}, "notes": ["HSE06, or a U, can also open a gap in a crystal that is really a metal, and an insulator's response then doesn't apply to it.", "The remaining notes are on the crystal's structure and ground state.", "Without a U, r²SCAN can turn an insulating oxide or halide with moments into a metal.", "r²SCAN can give a metal moments that are too large, or that the real one lacks, and can choose the wrong order."], "caution": "Some of these results are doubtful; see the notes after them.", "structure": {"cell": {"a": 7.759, "b": 10.573, "c": 7.514}, "sites": [["Bi", "4a", 0.0512, 0, 0], ["Bi", "8c", 0.2344, 0.2649, 0.7602], ["Ti", "4a", 0.5126, 0, 0], ["O", "4b", 0, 0.1411, 0.25], ["O", "4b", 0, 0.5575, 0.25], ["O", "4b", 0, 0.8559, 0.25], ["O", "8c", 0.17, 0.3685, 0.0464], ["O", "8c", 0.2055, 0.3813, 0.4634]], "relaxed_in": "r²SCAN", "starting_structure": "a calculated one from the Alexandria database"}, "values": {"static_permittivity": null, "electronic_permittivity": null, "ionic_permittivity": null, "refractive_index": null, "principal_refractive_indices": null, "birefringence": null, "reflectance_below_the_gap": null, "electronic_polarisability_Å3_per_formula_unit": null, "static_permittivity_tensor": null, "electronic_permittivity_tensor": null, "born_charges_e": null, "infrared_active_frequencies_cm-1": null, "permittivity_that_each_adds": null, "other_optical_frequencies_cm-1": null, "highest_polar_longitudinal_frequency_cm-1": null}, "ground_state": {"method": "r²SCAN", "program": "dft", "energy_above_hull_meV_per_atom": 68, "magnetic_order": "ferromagnetic", "kind_of_order_is_decided_in_this_method": false}, "notes_on_the_results": {"notes": ["No permittivity is given. In r²SCAN the gap is under 0.3 eV, so the crystal was relaxed again in PBEsol. These results are for that crystal, and the structure that is given is the one from which it began. The new cell is 1.0% smaller. In PBEsol the crystal has no gap, so it screens a steady field completely.", "The crystal has no gap in r²SCAN, and a separate run found one of 0.08 eV in HSE06. Spin–orbit coupling, which is left out, may narrow or close this gap. In our tests on 266 insulators with bismuth, it took 0.45 eV off the gap in the median, and up to 1.7.", "The remaining notes are on the crystal's structure and ground state.", "The magnetic order is undecided, since the lowest states are too close to rank with confidence.", "The ground state's Fermi level lies about 0.4 eV below a gap of about 2.1 eV, with 2 holes between them for every 22 atoms."]}, "run_times": {"this_property": ["r²SCAN+U single point (22 atoms, 36 k-points, spin-polarised): 29 s on 4 vCPUs (AMD EPYC).", "r²SCAN+U single point (22 atoms, 300 k-points, spin-polarised): 63 s on 16 vCPUs (AMD EPYC).", "r²SCAN+U relaxation (22 atoms, 128 k-points, spin-polarised, 5 steps): 40 s on 16 vCPUs (AMD EPYC).", "PBEsol single point (22 atoms, 36 k-points, spin-polarised): 21 s on 4 vCPUs (AMD EPYC).", "PBEsol single point, 3 runs (22 atoms, 300 k-points): from 16 s to 29 s (spin-polarised) on 16 vCPUs (AMD EPYC), summing to 68 s.", "PBEsol relaxation (22 atoms, 128 k-points, 6 steps): 27 s on 16 vCPUs (Intel Xeon).", "PBEsol single point with band energies (22 atoms, 144 k-points, bands at 140 k-points): 27 s on 16 vCPUs (AMD EPYC).", "Together these used 63 vCPU-minutes."]}}